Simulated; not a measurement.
{"formula": "ThZnPN", "space_group": "R-3m", "property": "electric field gradients and quadrupole couplings", "method": {"name": "r²SCAN", "program": "dft", "known_error": "In our tests on 74 crystals, 83 quadrupole couplings of various elements lay typically 10% from the measured ones, and within 25% four times in five, though small ones can be far off."}, "notes": ["The gradients are for atoms at rest. Vzz is the tensor's principal value of largest size. A coupling is the size of eQVzz/h, for the isotope's tabulated quadrupole moment Q (Stone, IAEA, INDC(NDS)-0833, 2021).", "Spin–orbit coupling is left out, which can move the gradients at and beside Th. In our tests it moved some heavy elements' by next to nothing, and Bi's in Bi₂Se₃ by over half.", "We haven't compared a gradient at Th with measurement, so the known error doesn't cover it.", "The remaining notes are on the crystal's structure and ground state.", "The gap in r²SCAN is typically 20 to 30% too narrow, by our tests."], "values": {"sites": {"Th": {"Vzz_1e21_V_per_m2": 14.5, "asymmetry": 0.0, "isotope": "229Th", "quadrupole_coupling_size_MHz": 1093, "highest_NQR_line_MHz": 328}, "Zn": {"Vzz_1e21_V_per_m2": 2.49, "asymmetry": 0.0, "isotope": "67Zn", "quadrupole_coupling_size_MHz": 7.35, "highest_NQR_line_MHz": 2.21}, "P": {"Vzz_1e21_V_per_m2": -0.49, "asymmetry": 0.0}, "N": {"Vzz_1e21_V_per_m2": -0.33, "asymmetry": 0.0, "Vzz_axis": "along c (towards a neighbouring Th)", "isotope": "14N", "quadrupole_coupling_size_MHz": 0.163, "highest_NQR_line_MHz": 0.122}}}, "structure": {"cell": {"a": 4.008, "c": 31.432}, "sites": [["Th", "6c", 0, 0, 0.1199], ["Zn", "6c", 0, 0, 0.3039], ["P", "6c", 0, 0, 0.3846], ["N", "6c", 0, 0, 0.1954]], "relaxed_in": "r²SCAN", "starting_structure": "a calculated one from the Alexandria database"}, "ground_state": {"method": "r²SCAN", "program": "dft", "energy_above_hull_meV_per_atom": 0, "magnetic_order": "none"}, "notes_on_the_results": {"notes": ["By Löwdin's projections, N's p orbital along the axis of Vzz holds 1.37 electrons, and the two across it 1.36 each on average. These counts move charge from anions to cations, so they compare only between sites with like neighbours, and to about 0.03 electron. In our tests an imbalance of under 0.2 electron followed the gradient poorly."]}, "run_times": {"this_property": ["r²SCAN single point with electric field gradients (8 atoms, 338 k-points): 15 s on 4 vCPUs (Intel Xeon).", "r²SCAN single point (8 atoms, 338 k-points): 15 s on 4 vCPUs (Intel Xeon).", "Together these used 2.0 vCPU-minutes."]}}